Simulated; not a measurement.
{"material": "amorphous SiO₂/largely crystalline HfO₂ with an oxide layer of 50% B and 50% Bi", "family": "dipole layers between amorphous silica and largely crystalline hafnia", "design": {"dopant": "Bi", "codopant": "B", "share": 50}, "added_cations_1e14_per_cm2": {"B": 3.63, "Bi": 3.63}, "method": "Learned potentials made this structure. NEP89 quenched the two films, and PET-MAD relaxed them, and then, with every mass set to 25 u, melted the middle of the stack at 5000 K, held it at 3200 K for 4.5 ps, cooled it to 1400 K in 9 ps and then to 100 K, and relaxed it. r²SCAN at 500 eV (PAW, Γ point, dipole correction) then relaxed it for up to 12 steps, towards 0.12 eV/Å. Atoms tagged 0 stayed where the potentials put them, and those tagged 2 moved as one body. The undoped stacks' and crystalline oxides' values were calculated beforehand in the DFT code, with the same PAW files. A threshold shift is the vacuum step of a blank, which is the same stack with a layer of HfO₂, less this stack's.", "check_against_measurements": "This method missed its check: for six elements, differences between mean shifts were 0.32 V off, where 0.25 was allowed and predicting no change gives 0.44. That supports a large change's direction, and not its size. The other quantities are unchecked. No measured shift was compared for B. No measured shift was compared for Bi.", "limits": "There is no silicon channel, gate metal or fixed charge, and the layer was put at the interface by hand. The potentials have no explicit long-range electrostatics. PET-MAD's energies favour large dipoles more than r²SCAN's do, so it probably exaggerates differences between layers. The slab's free faces can set its gap. The melt's height is fixed by an assumed volume for each oxide, which the added thickness mostly repeats.", "note": "This is one small glass. Its step scatters from glass to glass by 0.6 to 1.2 V, depending on the layer, so only the mean of many is a prediction. A state's shares are as the DFT code divides it among the atoms, and another division would give other shares.", "zero_of_the_shifts": "The blank only adds HfO₂ to HfO₂, which should shift nothing, yet its vacuum step lies 0.26 ± 0.05 V from that of the stack with no layer, for an unknown cause. So the zero of these shifts is unsure by about that much, and those from the blank were mostly more negative than the measured ones.", "threshold_shift_of_all_cells_V": {"mean": -0.601, "standard_error": 0.066, "cells": 128, "mean_from_the_stack_with_no_layer": -0.336}, "r2SCAN": {"vacuum_step_hafnia_less_silica_eV": -0.932, "slab_gap_eV": 3.961, "highest_filled_state_shares": {"Si": 0.01, "O": 0.8, "Hf": 0.02, "B": 0.0, "Bi": 0.17}, "lowest_empty_state_shares": {"Si": 0.0, "O": 0.39, "Hf": 0.58, "B": 0.0, "Bi": 0.03}, "threshold_shift_V": -1.21, "largest_force_left_eV_per_angstrom": 0.107, "dopants": {"B": {"effective_coordination_number": 2.93, "oxygen_bond_angstrom": 1.367, "share_of_its_oxygens_on_Si": 0.18, "share_of_its_oxygens_on_Hf": 0.73}, "Bi": {"effective_coordination_number": 4.34, "oxygen_bond_angstrom": 2.248, "share_of_its_oxygens_on_Si": 0.33, "share_of_its_oxygens_on_Hf": 0.73}}, "Si_O_Si_bridges": 44, "oxygens_on_one_Si": 8, "O_O_bonds": 0}, "structure_from_the_learned_potentials": {"cell_angstrom": [10.5, 10.5, 29.0], "elements": "Si Si O O O Si O Si Si O O Si O O Si O O O O O O Si O O Si Si Si Si O O O Si O O O O Si O Si O O O O O Si O O O Si O O Si O Si O O Si O O O Si O Si O O O O O Si O Si O Hf O Hf O O O O O O O O O Hf Hf Hf Hf O O O O O O O Hf Hf Hf O O O O O Hf Hf O O O O Hf O Hf O O O Hf O Hf Hf O Hf O O Hf O O O O Hf Hf Hf O Hf O O O O O Hf O Hf O O O O B B O Bi Bi O O O O B O O B O Bi O O O Bi", "tags": "11010011101110000100101101000010011000100000001101111100010111110011101111111111112121212122211211222122222122221212212212121221212111212111122211111111111111111111", "positions_angstrom": [[9.44, 6.579, 11.654], [5.758, 7.565, 9.413], [6.332, 1.3, 5.088], [2.52, 5.271, 12.59], [5.314, 8.679, 8.296], [4.929, 1.329, 5.942], [4.506, 3.681, 12.898], [7.928, 4.078, 10.438], [9.085, 1.261, 11.467], [9.841, 3.925, 6.816], [6.428, 4.21, 11.05], [8.102, 2.285, 13.904], [0.862, 3.653, 11.317], [1.359, 10.039, 5.335], [8.41, 9.022, 7.283], [3.289, 8.158, 5.515], [5.456, 6.79, 6.312], [8.704, 5.422, 10.834], [3.045, 9.826, 7.528], [9.927, 9.384, 6.854], [4.515, 6.646, 9.922], [8.284, 3.799, 7.277], [2.53, 1.817, 10.426], [9.142, 1.337, 13.082], [10.483, 0.13, 5.98], [3.804, 10.48, 14.059], [7.74, 1.018, 5.863], [6.879, 6.454, 7.006], [4.402, 2.863, 6.022], [0.426, 1.409, 6.85], [0.056, 1.153, 10.797], [3.821, 6.833, 6.294], [3.861, 0.31, 5.252], [2.84, 4.187, 14.976], [1.141, 3.767, 17.634], [8.003, 7.577, 6.678], [0.567, 2.962, 7.242], [3.082, 6.84, 7.773], [1.018, 2.375, 10.308], [7.867, 2.301, 6.849], [8.279, 9.181, 8.875], [9.19, 0.723, 5.109], [6.716, 6.516, 8.625], [3.444, 5.372, 5.668], [4.472, 10.071, 8.301], [1.948, 3.514, 6.667], [5.101, 1.998, 11.018], [4.183, 10.389, 9.859], [2.856, 9.693, 5.898], [10.279, 4.947, 15.779], [8.519, 2.689, 10.988], [3.48, 5.812, 8.964], [6.539, 8.328, 10.612], [5.702, 3.114, 12.01], [8.104, 3.951, 8.869], [0.556, 2.949, 8.86], [3.469, 4.04, 6.618], [5.566, 9.955, 16.936], [7.447, 10.14, 6.645], [4.736, 9.071, 14.142], [3.641, 4.758, 13.708], [3.639, 0.356, 12.45], [1.542, 5.116, 11.324], [0.526, 6.358, 11.495], [3.98, 4.497, 8.123], [5.157, 0.792, 7.476], [2.289, 5.336, 9.914], [8.132, 0.012, 11.07], [3.828, 1.007, 10.98], [7.414, 4.981, 6.581], [8.013, 9.029, 10.449], [9.101, 8.061, 11.133], [5.862, 1.751, 16.308], [7.905, 9.391, 15.771], [7.607, 1.239, 19.746], [6.777, 2.498, 13.028], [9.439, 8.028, 20.33], [7.688, 1.572, 15.268], [6.051, 6.892, 16.609], [0.656, 8.916, 18.651], [5.755, 5.392, 19.356], [7.616, 1.749, 17.815], [2.354, 9.541, 23.903], [5.402, 8.036, 20.1], [2.351, 2.857, 22.377], [4.3, 1.96, 19.644], [5.851, 8.106, 22.383], [7.681, 4.719, 19.854], [4.102, 6.702, 21.897], [5.938, 3.677, 15.862], [9.353, 9.537, 23.908], [7.601, 9.224, 22.09], [2.351, 1.481, 23.85], [8.994, 3.043, 20.187], [6.18, 2.925, 20.247], [4.104, 0.192, 23.475], [9.227, 6.309, 17.191], [6.179, 8.491, 15.52], [2.352, 6.731, 23.853], [0.602, 9.224, 22.087], [0.605, 6.704, 21.896], [1.989, 5.401, 19.783], [0.602, 3.974, 22.085], [5.852, 2.858, 22.378], [7.603, 0.19, 23.476], [2.349, 4.289, 23.904], [7.6, 6.704, 21.897], [3.701, 5.344, 17.602], [4.101, 1.453, 21.894], [7.602, 5.441, 23.476], [0.604, 1.452, 21.892], [9.352, 2.857, 22.377], [8.934, 3.653, 14.237], [5.853, 4.286, 23.907], [3.318, 0.248, 19.008], [4.101, 5.441, 23.478], [7.603, 1.453, 21.893], [2.018, 5.168, 16.499], [0.603, 5.44, 23.475], [9.352, 6.728, 23.85], [0.701, 7.036, 19.681], [4.102, 3.975, 22.089], [2.403, 2.703, 20.215], [9.352, 8.107, 22.381], [2.402, 7.914, 20.355], [4.105, 9.227, 22.086], [9.352, 1.477, 23.846], [9.854, 8.027, 15.939], [2.353, 8.107, 22.38], [4.826, 9.392, 18.709], [0.603, 0.192, 23.473], [4.767, 2.469, 17.852], [3.935, 6.557, 19.596], [8.436, 9.966, 19.404], [5.851, 9.535, 23.912], [5.777, 0.454, 19.751], [9.353, 4.287, 23.905], [3.647, 7.903, 18.123], [5.69, 5.069, 17.218], [4.55, 1.115, 14.907], [0.728, 3.724, 19.488], [5.853, 1.475, 23.845], [7.603, 3.975, 22.087], [5.849, 6.726, 23.852], [2.394, 9.827, 14.521], [8.09, 6.638, 14.103], [9.204, 9.261, 15.992], [8.214, 5.753, 15.227], [9.558, 1.829, 16.845], [1.237, 0.085, 19.814], [0.142, 1.592, 18.754], [8.451, 7.816, 18.246], [2.09, 6.958, 15.307], [10.046, 10.316, 16.308], [9.206, 4.736, 15.003], [4.421, 6.141, 14.023], [7.788, 4.877, 17.846], [8.746, 8.647, 19.292], [7.142, 7.527, 13.995], [1.451, 8.714, 16.554], [9.715, 5.417, 19.424], [0.737, 6.577, 17.616], [9.107, 6.402, 13.214], [3.005, 7.667, 13.531]]}, "structure_after_r2SCAN": {"cell_angstrom": [10.5, 10.5, 29.0], "elements": "Si Si O O O Si O Si Si O O Si O O Si O O O O O O Si O O Si Si Si Si O O O Si O O O O Si O Si O O O O O Si O O O Si O O Si O Si O O Si O O O Si O Si O O O O O Si O Si O Hf O Hf O O O O O O O O O Hf Hf Hf Hf O O O O O O O Hf Hf Hf O O O O O Hf Hf O O O O Hf O Hf O O O Hf O Hf Hf O Hf O O Hf O O O O Hf Hf Hf O Hf O O O O O Hf O Hf O O O O B B O Bi Bi O O O O B O O B O Bi O O O Bi", "tags": "11010011101110000100101101000010011000100000001101111100010111110011101111111111112121212122211211222122222122221212212212121221212111212111122211111111111111111111", "positions_angstrom": [[9.395, 6.601, 11.663], [5.76, 7.566, 9.414], [6.332, 1.3, 5.088], [2.428, 5.348, 12.628], [5.314, 8.679, 8.296], [4.929, 1.329, 5.942], [4.447, 3.814, 12.882], [7.867, 4.102, 10.432], [9.038, 1.302, 11.484], [9.841, 3.925, 6.816], [6.348, 4.227, 10.986], [8.055, 2.385, 13.914], [0.854, 3.674, 11.32], [1.359, 10.039, 5.335], [8.41, 9.022, 7.283], [3.289, 8.158, 5.515], [5.456, 6.79, 6.312], [8.61, 5.45, 10.88], [3.045, 9.826, 7.528], [9.927, 9.384, 6.854], [4.52, 6.646, 9.916], [8.284, 3.799, 7.277], [2.504, 1.824, 10.405], [9.058, 1.392, 13.1], [10.483, 0.13, 5.98], [3.765, 10.548, 14.056], [7.74, 1.018, 5.863], [6.879, 6.454, 7.006], [4.402, 2.863, 6.022], [0.426, 1.409, 6.85], [0.018, 1.195, 10.832], [3.821, 6.833, 6.294], [3.861, 0.31, 5.252], [2.795, 4.285, 15.009], [1.059, 3.83, 17.674], [8.003, 7.577, 6.678], [0.567, 2.962, 7.242], [3.082, 6.84, 7.773], [0.996, 2.392, 10.319], [7.867, 2.301, 6.849], [8.279, 9.181, 8.875], [9.19, 0.723, 5.109], [6.716, 6.516, 8.625], [3.444, 5.372, 5.668], [4.472, 10.071, 8.301], [1.948, 3.514, 6.667], [5.055, 2.011, 11.092], [4.182, 10.416, 9.854], [2.856, 9.693, 5.898], [10.21, 5.009, 15.826], [8.467, 2.721, 10.994], [3.48, 5.814, 8.968], [6.532, 8.342, 10.608], [5.636, 3.191, 12.02], [8.104, 3.951, 8.869], [0.556, 2.949, 8.86], [3.469, 4.04, 6.618], [5.436, 10.027, 16.922], [7.447, 10.14, 6.645], [4.704, 9.15, 14.106], [3.578, 4.865, 13.727], [3.541, 0.358, 12.439], [1.513, 5.147, 11.326], [0.466, 6.363, 11.437], [3.98, 4.497, 8.123], [5.157, 0.792, 7.476], [2.297, 5.348, 9.93], [8.11, 0.036, 11.069], [3.791, 1.019, 10.984], [7.414, 4.981, 6.581], [8.001, 9.051, 10.451], [9.083, 8.086, 11.139], [5.775, 1.847, 16.314], [7.809, 9.503, 15.817], [7.448, 1.301, 19.777], [6.733, 2.65, 13.055], [9.264, 8.076, 20.366], [7.624, 1.703, 15.292], [5.944, 7.0, 16.63], [0.478, 8.985, 18.721], [5.609, 5.473, 19.394], [7.504, 1.824, 17.844], [2.185, 9.598, 23.931], [5.224, 8.106, 20.095], [2.182, 2.914, 22.406], [4.149, 2.028, 19.644], [5.682, 8.163, 22.411], [7.505, 4.783, 19.884], [3.933, 6.76, 21.925], [5.823, 3.773, 15.893], [9.184, 9.594, 23.936], [7.432, 9.282, 22.118], [2.182, 1.538, 23.878], [8.833, 3.106, 20.221], [6.027, 2.993, 20.264], [3.935, 0.249, 23.503], [9.116, 6.372, 17.238], [6.108, 8.578, 15.515], [2.183, 6.788, 23.881], [0.433, 9.281, 22.115], [0.436, 6.761, 21.924], [1.841, 5.468, 19.843], [0.433, 4.032, 22.113], [5.683, 2.915, 22.406], [7.434, 0.247, 23.504], [2.18, 4.346, 23.932], [7.431, 6.762, 21.925], [3.586, 5.447, 17.657], [3.932, 1.51, 21.922], [7.433, 5.498, 23.504], [0.435, 1.51, 21.92], [9.183, 2.914, 22.405], [8.922, 3.738, 14.219], [5.684, 4.343, 23.935], [3.171, 0.324, 18.987], [3.932, 5.498, 23.506], [7.434, 1.51, 21.921], [1.922, 5.238, 16.528], [0.434, 5.497, 23.503], [9.183, 6.785, 23.878], [0.543, 7.099, 19.734], [3.933, 4.032, 22.118], [2.257, 2.764, 20.236], [9.183, 8.164, 22.41], [2.243, 7.99, 20.381], [3.936, 9.284, 22.114], [9.183, 1.534, 23.874], [9.745, 8.102, 16.01], [2.184, 8.164, 22.408], [4.687, 9.467, 18.695], [0.434, 0.249, 23.502], [4.648, 2.517, 17.856], [3.768, 6.636, 19.608], [8.285, 10.028, 19.444], [5.682, 9.592, 23.94], [5.619, 0.519, 19.759], [9.184, 4.344, 23.933], [3.444, 8.015, 18.132], [5.577, 5.173, 17.237], [4.523, 1.214, 14.85], [0.587, 3.777, 19.513], [5.684, 1.532, 23.873], [7.434, 4.032, 22.116], [5.68, 6.783, 23.881], [2.383, 9.892, 14.59], [8.067, 6.71, 14.124], [9.105, 9.342, 16.058], [8.157, 5.809, 15.233], [9.458, 1.896, 16.884], [1.118, 0.154, 19.856], [0.026, 1.676, 18.812], [8.318, 7.874, 18.275], [2.007, 7.041, 15.37], [9.949, 10.393, 16.387], [9.157, 4.805, 15.017], [4.335, 6.258, 14.042], [7.627, 4.963, 17.876], [8.601, 8.71, 19.323], [7.129, 7.614, 14.03], [1.363, 8.755, 16.669], [9.57, 5.475, 19.398], [0.647, 6.66, 17.656], [9.09, 6.467, 13.236], [2.897, 7.782, 13.591]]}, "run_times": ["melt and quench of 2 cells with the learned potential PET-MAD, 64 runs (164 atoms): 2,165 to 8,249 s each on 4 vCPUs (AMD EPYC, Intel Xeon).", "r²SCAN relaxation, 128 runs (164 atoms): 113 to 926 s each on 16 vCPUs (AMD EPYC, Intel Xeon).", "HSE06 single point, 4 runs (164 atoms): 850 to 1,168 s each on 16 vCPUs (Intel Xeon)."]}